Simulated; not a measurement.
{"material": "amorphous Si₅₅Sr₂₄Na₂₁ oxide", "family": "silicate glasses and oxynitrides", "design": {"base": "Si", "second": "Na", "second_percent": 21, "third": "Sr", "third_percent": 24, "fourth": null, "fourth_percent": 0, "nitrogen": 0}, "nominal_atomic_percent": {"Na": 8.59, "O": 59.1, "Si": 22.49, "Sr": 9.82}, "method": "One cell of this glass, which learned potentials quenched from the melt and DFT then relaxed. One cell's values scatter about the glass's. Springs kept the hot anions from pairing. So fast a quench leaves more disorder than a real glass has, and the composition may really crystallise or unmix. VASP then calculated the cells in r²SCAN+rVV10 at one k-point, without spin. A cell counts as relaxed if no force is over 0.15 eV/Å. A learned potential proposes how the ions follow a strain or a field, and directions in which it slides are pinned. That can leave one cell's modulus a fifth too high. The moduli are Voigt's averages, an upper bound. Neighbours are counted within 1.32 times the cation's usual distance to its three nearest anions, and their means are over the cations. The mean bond length averages each kind of bond's median. The formation energy is from the elements' crystals and molecules, whose runs had their own cutoff and k-meshes, with no correction. The electrons' responses are plain r²SCAN's. The spectrum is of independent electrons on a finer mesh, with the empty bands raised by HSE06's shift. Tauc's line is fitted where α is 30,000 to 200,000 per cm, and no gap is given where it ends well below the cells' lowest transitions. The index is at 633 nm, from ε∞ in a finite field, with that spectrum's dispersion.", "check_against_measurements": {"summary": "Against measurements on dense films and bulk glasses of oxides and oxynitrides, this method's mean error, and its root-mean-square error in a change, were: density 1% low and 5% (45 cases); Young's modulus 18% low and 21% (29 cases); index 1% high and 3% (34 cases); dielectric constant κ 3% low and 37% (76 cases); Tauc gap 13% low and 23% (31 cases, and 1 with no value). Over amorphous materials of all sorts, they were 1% high and 2% for 50 bond lengths, and 1% high and 13% for 53 coordination numbers. No formation energy or thermal conductivity was compared.", "properties": {"density": {"bar": "met", "least_change_taken_as_resolved": "12%"}, "Young's modulus": {"bar": "missed, with an error in a change of 21% (23% among films), against a bar of 11% and 64% for predicting no change", "least_change_taken_as_resolved": "26%"}, "refractive index": {"bar": "missed, with an error in a change of 4.1% among films, against a bar of 3.5% and 19% for predicting no change", "least_change_taken_as_resolved": "7%"}, "dielectric constant κ": {"bar": "missed, with an error in a change of 37% (45% among films), against a bar of 15% and 90% for predicting no change", "least_change_taken_as_resolved": "57%"}, "Tauc gap": {"bar": "missed, with an error in a change of 23%, against a bar of 9% and 39% for predicting no change", "least_change_taken_as_resolved": "26%"}, "mean bond length": {"bar": "missed, with an error in a change of 2.7% among films, against a bar of 2% and 22% for predicting no change", "least_change_taken_as_resolved": "4%"}, "mean coordination number": {"bar": "missed, with an error in a change of 13% (15% among films), against a bar of 10% and 69% for predicting no change", "least_change_taken_as_resolved": "17%"}}}, "atoms_in_the_cell": {"Na": 8, "O": 58, "Si": 22, "Sr": 10}, "density_g_per_cm3": 3.112, "mean_coordination": 4.925, "mean_bond_length_angstrom": 2.127, "formation_energy_ev_per_atom": -2.995, "static_dielectric_constant": 7.417, "refractive_index": 1.583, "tauc_gap_ev": 5.928, "electronic_dielectric_constant": 2.47, "hse06_gap_between_levels_at_gamma_ev": 5.041, "failures": ["It gave no elastic constants. They came out unstable, which this method's noise can cause."], "structure_from_the_learned_potential": {"cubic_cell_side_angstrom": 11.213, "positions_angstrom": {"Na": [[4.05, 6.614, 7.955], [6.998, 11.069, 6.942], [0.392, 6.348, 3.356], [5.486, 4.575, 5.598], [7.318, 5.627, 8.563], [0.823, 3.736, 1.593], [8.334, 2.693, 7.105], [9.509, 6.817, 10.908]], "O": [[9.311, 6.478, 4.232], [4.705, 5.185, 1.107], [7.956, 1.056, 0.126], [5.018, 3.551, 10.274], [2.318, 9.575, 9.185], [2.947, 3.962, 8.806], [7.343, 1.282, 2.711], [8.816, 5.285, 2.042], [3.788, 10.079, 2.992], [3.086, 3.318, 2.116], [4.02, 11.092, 7.253], [0.493, 4.468, 8.042], [2.804, 7.866, 3.897], [4.935, 8.727, 7.784], [1.956, 6.327, 9.317], [8.177, 3.465, 3.907], [10.704, 9.553, 4.692], [9.697, 7.758, 1.92], [9.346, 10.432, 6.77], [5.393, 4.739, 7.891], [0.99, 3.985, 10.54], [0.811, 1.528, 0.881], [6.726, 5.627, 10.807], [3.885, 5.461, 3.559], [9.159, 2.821, 1.537], [6.678, 0.063, 9.201], [8.034, 9.325, 4.779], [9.911, 5.149, 6.449], [10.37, 10.558, 0.871], [4.24, 6.565, 5.775], [1.697, 5.748, 5.135], [2.573, 8.962, 6.226], [2.098, 5.766, 1.643], [10.97, 8.581, 10.283], [7.223, 7.396, 2.753], [0.541, 10.556, 7.523], [11.127, 0.815, 5.524], [4.584, 9.672, 5.215], [10.185, 1.579, 7.853], [10.045, 6.458, 8.769], [1.663, 10.176, 1.412], [5.685, 2.637, 4.344], [9.674, 7.837, 6.348], [9.102, 3.987, 8.771], [10.771, 3.994, 3.39], [6.986, 9.759, 0.225], [4.574, 2.176, 8.095], [11.17, 0.303, 3.026], [0.323, 11.184, 9.972], [7.497, 6.225, 6.226], [2.741, 2.018, 6.075], [3.816, 8.853, 0.606], [9.046, 10.419, 9.869], [7.747, 1.333, 5.445], [1.944, 10.61, 4.443], [6.595, 3.241, 1.023], [2.281, 1.055, 8.663], [3.87, 0.297, 0.74]], "Si": [[10.532, 0.329, 6.992], [3.09, 6.394, 4.694], [1.584, 4.76, 9.268], [9.365, 9.275, 5.619], [10.465, 10.045, 10.52], [7.58, 10.893, 10.435], [9.016, 6.383, 5.833], [10.125, 5.021, 8.128], [0.367, 10.899, 4.449], [4.563, 3.695, 8.692], [9.296, 3.911, 2.815], [3.997, 9.513, 6.783], [8.719, 6.778, 2.716], [7.197, 2.145, 4.214], [3.344, 10.168, 1.431], [1.454, 10.852, 8.844], [5.855, 4.433, 0.176], [7.692, 2.1, 1.334], [3.349, 1.364, 7.381], [0.484, 0.117, 1.497], [3.377, 4.912, 2.106], [3.094, 9.386, 4.444]], "Sr": [[3.778, 1.538, 3.691], [5.857, 7.551, 0.835], [0.699, 3.594, 5.617], [10.304, 2.327, 10.164], [6.16, 7.768, 4.981], [1.735, 7.654, 0.152], [0.647, 7.891, 7.842], [4.64, 10.236, 9.784], [2.873, 2.294, 11.064], [8.457, 9.929, 2.413]]}}, "structure_relaxed_by_dft": {"cubic_cell_side_angstrom": 11.161, "positions_angstrom": {"Na": [[3.98, 6.617, 7.94], [6.849, 10.816, 6.697], [0.43, 6.38, 3.321], [5.533, 4.567, 5.646], [7.3, 5.637, 8.479], [0.859, 3.769, 1.611], [7.889, 2.192, 7.623], [9.481, 6.736, 10.845]], "O": [[9.246, 6.454, 4.168], [4.712, 5.195, 1.038], [7.92, 1.06, 0.127], [5.042, 3.48, 10.219], [2.361, 9.54, 9.138], [2.921, 3.926, 8.82], [7.329, 1.26, 2.742], [8.803, 5.261, 1.972], [3.786, 10.018, 3.019], [3.119, 3.349, 2.116], [4.059, 11.051, 7.191], [0.452, 4.384, 8.009], [2.731, 7.824, 3.907], [4.93, 8.702, 7.839], [1.915, 6.302, 9.241], [8.142, 3.471, 3.871], [10.602, 9.504, 4.668], [9.759, 7.73, 1.879], [9.244, 10.345, 6.764], [5.339, 4.796, 7.903], [0.956, 3.999, 10.525], [0.822, 1.557, 0.927], [6.769, 5.566, 10.718], [3.974, 5.529, 3.506], [9.14, 2.79, 1.533], [6.731, 0.22, 9.034], [7.922, 9.259, 4.761], [9.844, 5.103, 6.386], [10.319, 10.529, 0.876], [4.195, 6.549, 5.782], [1.713, 5.614, 5.045], [2.559, 8.928, 6.24], [2.124, 5.785, 1.628], [10.918, 8.544, 10.21], [7.247, 7.423, 2.586], [0.499, 10.476, 7.522], [11.03, 0.803, 5.55], [4.591, 9.561, 5.222], [10.083, 1.515, 7.924], [9.946, 6.366, 8.714], [1.665, 10.147, 1.439], [5.677, 2.639, 4.375], [9.59, 7.767, 6.31], [8.984, 3.901, 8.708], [10.742, 4.001, 3.368], [6.906, 9.758, 0.072], [4.578, 2.208, 7.987], [11.093, 0.324, 3.046], [0.389, 11.147, 9.97], [7.407, 6.178, 6.124], [2.723, 1.989, 5.987], [3.826, 8.851, 0.594], [9.047, 10.414, 9.786], [7.739, 1.335, 5.489], [1.914, 10.55, 4.45], [6.568, 3.224, 1.06], [2.296, 1.056, 8.583], [3.874, 0.345, 0.8]], "Si": [[10.419, 0.302, 7.011], [3.08, 6.344, 4.668], [1.542, 4.734, 9.223], [9.266, 9.207, 5.596], [10.444, 10.02, 10.471], [7.573, 10.908, 10.293], [8.94, 6.321, 5.764], [10.018, 4.924, 8.06], [0.338, 10.849, 4.464], [4.537, 3.697, 8.659], [9.272, 3.901, 2.788], [4.001, 9.445, 6.793], [8.732, 6.763, 2.63], [7.194, 2.151, 4.253], [3.347, 10.139, 1.457], [1.47, 10.801, 8.796], [5.87, 4.397, 0.157], [7.666, 2.081, 1.361], [3.357, 1.364, 7.298], [0.481, 0.137, 1.523], [3.416, 4.942, 2.08], [3.068, 9.329, 4.468]], "Sr": [[3.789, 1.552, 3.651], [5.866, 7.535, 0.667], [0.629, 3.519, 5.569], [10.259, 2.338, 10.185], [6.081, 7.627, 4.762], [1.745, 7.651, 0.137], [0.577, 7.846, 7.818], [4.662, 10.311, 9.742], [2.852, 2.31, 11.036], [8.381, 9.891, 2.383]]}}, "run_times": ["melt and quench on the learned potential PET-MAD-S 1.6 (with VASP's single points, to correct its pressure), 6 runs (96 to 104 atoms): 6,501 to 10,949 s each on 4 vCPUs (AMD EPYC).", "r²SCAN+rVV10 relaxation in VASP, 6 runs (96 to 104 atoms): 734 to 2,875 s each on 16 vCPUs (AMD EPYC, Intel Xeon).", "r²SCAN response to a field in VASP, 4 runs (96 to 104 atoms): 829 to 2,419 s each on 16 vCPUs (AMD EPYC, Intel Xeon).", "r²SCAN+rVV10 force constants in VASP, 4 runs (96 to 104 atoms): 996 to 1,432 s each on 16 vCPUs (AMD EPYC, Intel Xeon).", "r²SCAN+rVV10 elastic constants in VASP, with no result: 1,928 s on 16 vCPUs (AMD EPYC).", "HSE06 levels in VASP, 4 runs (96 to 104 atoms): 156 to 210 s each on 16 vCPUs (AMD EPYC, Intel Xeon).", "r²SCAN optical spectrum in VASP, 4 runs (96 to 104 atoms): 607 to 1,099 s each on 16 vCPUs (AMD EPYC, Intel Xeon).", "r²SCAN+rVV10 elastic constants in VASP, 5 runs (96 to 104 atoms): 1,445 to 2,064 s each on 16 vCPUs (AMD EPYC, Intel Xeon).", "r²SCAN response to a field in VASP (again, by damped steps, as the Born charges had missed their sum rule) (98 atoms): 1,410 s on 16 vCPUs (Intel Xeon)."]}